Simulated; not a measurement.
{"series": "Zr adatoms on faces of Nb", "what_changes": "the face", "about": "These values are gathered from the members' own records, and the series may have further members that aren't given here. A pair of members is compared in the methods that have both. The methods disagree on it if two put it in opposite orders, each by more than any stated margin, and it's otherwise too close to tell if one is within that margin. Signs are counted likewise. A percentage is null where the mean size is within the margin. Agreement between methods doesn't show that they're right.", "quantities": [{"quantity": "barrier for hopping, in the easiest direction, in eV", "methods_and_checks": ["Plane-wave PAW in the DFT code. Sites and paths were searched on a learned potential that was corrected to each member's first method, and were converged in every semilocal one, while any hybrid's values are single points. A barrier for hopping is the highest saddle on the lowest route that was found from the adatom's lowest site to a copy of it, less that site's energy. On flat faces, mostly of metals, r²SCAN+rVV10's barriers have a median error of 26% against 87 measurements, which misses our mark of 20%."], "members": [{"member": "Nb(100)", "note": "Its own record lists a doubt.", "r²SCAN+rVV10": 0.41, "PBEsol": 0.479, "RPBE": 0.447}, {"member": "Nb(110)", "r²SCAN+rVV10": 0.155, "PBEsol": 0.17, "RPBE": 0.166}], "agreement": {"margin": 0.02, "all methods": {"on_each_member's_sign": {"agree": 2, "disagree": 0}, "on_each_pair's_order": {"agree": 1, "disagree": 0}}, "PBEsol against r²SCAN+rVV10": {"on_each_member's_sign": {"agree": 2, "disagree": 0}, "on_each_pair's_order": {"agree": 1, "disagree": 0}, "mean_difference": 0.042, "mean_absolute_difference_as_percent_of_the_mean_size": 14.9, "mean_absolute_difference_in_changes_between_members_as_percent_of_their_mean_size": 21.2}, "RPBE against r²SCAN+rVV10": {"on_each_member's_sign": {"agree": 2, "disagree": 0}, "on_each_pair's_order": {"agree": 1, "disagree": 0}, "mean_difference": 0.024, "mean_absolute_difference_as_percent_of_the_mean_size": 8.5, "mean_absolute_difference_in_changes_between_members_as_percent_of_their_mean_size": 10.2}}}, {"quantity": "adsorption energy, in eV", "methods_and_checks": ["Plane-wave PAW in the DFT code. Sites and paths were searched on a learned potential that was corrected to each member's first method, and were converged in every semilocal one, while any hybrid's values are single points. An adsorption energy is from the clean slab and the free atom, and is negative where the atom binds. Against 26 measured adsorption energies of metal atoms, nearly all on metals, r²SCAN+rVV10's median error is 26% (0.53 eV; always guessing the measured median gives 15%), and it binds too strongly in 21. That misses our mark of 10%."], "members": [{"member": "Nb(100)", "note": "Its own record lists a doubt.", "r²SCAN+rVV10": -5.591, "PBEsol": -6.617, "RPBE": -5.352}, {"member": "Nb(110)", "r²SCAN+rVV10": -5.265, "PBEsol": -6.021, "RPBE": -4.976}], "agreement": {"margin": 0.02, "all methods": {"on_each_member's_sign": {"agree": 2, "disagree": 0}, "on_each_pair's_order": {"agree": 1, "disagree": 0}}, "PBEsol against r²SCAN+rVV10": {"on_each_member's_sign": {"agree": 2, "disagree": 0}, "on_each_pair's_order": {"agree": 1, "disagree": 0}, "mean_difference": -0.891, "mean_absolute_difference_as_percent_of_the_mean_size": 16.4, "mean_absolute_difference_in_changes_between_members_as_percent_of_their_mean_size": 82.8}, "RPBE against r²SCAN+rVV10": {"on_each_member's_sign": {"agree": 2, "disagree": 0}, "on_each_pair's_order": {"agree": 1, "disagree": 0}, "mean_difference": 0.264, "mean_absolute_difference_as_percent_of_the_mean_size": 4.9, "mean_absolute_difference_in_changes_between_members_as_percent_of_their_mean_size": 15.3}}}]}